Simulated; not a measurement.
{"formula": "VTeSe4", "space_group": "P-1", "property": "band gap", "method": {"name": "HSE06, without phonons or spin–orbit coupling", "program": "dft", "known_error": "In our tests HSE06 left no gap in two magnets that are measured to have one of about 1 eV or more."}, "notes": ["The calculation keeps the crystal's symmetry, so it could miss a gap that needs orbitals or charges to order, or atoms to pair.", "The remaining notes are on the crystal's structure and ground state.", "Without a U, r²SCAN+rVV10 can turn an insulating sulfide or selenide with moments into a metal, as r²SCAN did GaV₄S₈ in our tests, though most such metals had no gap in HSE06 either.", "r²SCAN+rVV10 can give a metal moments that are too large, or that the real one lacks, and can choose the wrong order."], "values": {"band_gap_eV": 0.0}, "structure": {"cell": {"a": 6.423, "b": 6.941, "c": 7.3, "alpha": 100.9, "beta": 103.66, "gamma": 102.07}, "sites": [["V", "2i", 0.2741, 0.5038, 0.4982], ["Te", "2i", 0.198, 0.9537, 0.0549], ["Se", "2i", 0.032, 0.3871, 0.7249], ["Se", "2i", 0.0946, 0.7892, 0.6069], ["Se", "2i", 0.3965, 0.393, 0.1987], ["Se", "2i", 0.4658, 0.2463, 0.6059]], "relaxed_in": "r²SCAN+rVV10", "starting_structure": "a calculated one from the Alexandria database"}, "ground_state": {"method": "r²SCAN+rVV10", "program": "dft", "energy_above_hull_meV_per_atom": 79, "band_gap_eV": 0.0, "band_gap_with_spin_orbit_eV": 0.0, "magnetic_order": "antiferromagnetic"}, "notes_on_the_results": {"notes": ["The bands touch, cross or nearly do, so any gap is under 0.05 eV.", "The band edges aren't followed once the gap has closed, so how far the bands overlap or have crossed is unknown."]}, "run_times": {"this_property": ["HSE06 single point with band energies (24 atoms, 18 k-points, bands at 16 k-points, spin-polarised): 1.8 min on 32 vCPUs (AMD EPYC).", "PBEsol+U single point, 4 runs (24 atoms, 6 k-points, spin-polarised): 15 to 17 s each on 4 vCPUs (AMD EPYC), summing to 65 s.", "PBEsol+U search for the lowest filling of the orbitals (24 atoms, 6 k-points, spin-polarised, light settings): 9.1 min on 4 vCPUs (AMD EPYC).", "HSE06 single point (24 atoms, 18 k-points, spin-polarised): 40 s on 32 vCPUs (AMD EPYC).", "Together these used 2.0 vCPU-hours."]}}